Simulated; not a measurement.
{"formula": "Mg3Ir", "space_group": "P6_3/mmc", "property": "Raman spectrum", "method": {"name": "harmonic modes at Γ, from force constants by perturbation theory in r²SCAN", "program": "The DFT code, with our own scripts for the modes and their symmetries", "known_error": "In our tests on 8 metals, half of 23 measured Raman lines were met within 2.1%, but three were 13 to 15% off."}, "notes": ["The lines' areas aren't calculated.", "The k-points can move a metal's low modes far: in our tests a denser mesh raised one by half in one metal, and made a large imaginary one real in another.", "Wavevectors q are in the reciprocal axes of the conventional cell.", "The values leave out spin–orbit coupling.", "The remaining notes are on the crystal's structure and ground state.", "A real form can lie above another if it is made at high pressure or temperature. DFT can also misrank two forms, as r²SCAN puts rutile above anatase, and hcp Co above bcc."], "caution": "Some of these results are doubtful; see the notes after them.", "values": {"lines_allowed_by_symmetry": 5, "strongest_line_cm-1": null, "strongest_line_percent_of_area": null, "strongest_line_efficiency_1e-9_per_cm_per_sr": null, "total_efficiency_1e-9_per_cm_per_sr": null, "lines": [{"frequency_cm-1": 67, "symmetry": "E2g", "kinetic_energy_and_motion": "Ir 93%"}, {"frequency_cm-1": 225, "symmetry": "E2g", "kinetic_energy_and_motion": "Mg 96%"}, {"frequency_cm-1": 256, "symmetry": "E1g", "kinetic_energy_and_motion": "Mg 100%"}, {"frequency_cm-1": 335, "symmetry": "A1g", "kinetic_energy_and_motion": "Mg 100%"}, {"frequency_cm-1": 340, "symmetry": "E2g", "kinetic_energy_and_motion": "Mg 98%"}], "optical_modes_by_where_symmetry_allows_them": {"Raman": "A1g + E1g + 3E2g", "infrared": "2A2u + 2E1u", "neither Raman nor infrared": "3B1g + B2u + E2u"}}, "structure": {"cell": {"a": 4.551, "c": 8.207}, "sites": [["Mg", "2b", 0, 0, 0.25], ["Mg", "4f", "1/3", "2/3", 0.5779], ["Ir", "2c", "1/3", "2/3", 0.25]], "relaxed_in": "r²SCAN", "starting_structure": "a calculated one from the Materials Project"}, "ground_state": {"method": "r²SCAN", "program": "dft", "energy_above_hull_meV_per_atom": 16, "magnetic_order": "none"}, "notes_on_the_results": {"notes": ["In r²SCAN the crystal has no gap, so any laser would be in resonance.", "Its harmonic spectrum, by frozen waves, has a mode of 61i cm⁻¹ at q = (1/4, 1/4, 0), so the crystal may distort at 0 K, and all of this is for the undistorted structure.", "The remaining notes are on the crystal's structure and ground state.", "The crystal lies 16 meV per atom above another structure of this formula, one from the Materials Project in space group P6_3cm."]}, "run_times": {"this_property": ["r²SCAN DFPT Γ-point phonons with their ground state (8 atoms, 726 k-points): 2.3 min on 16 vCPUs (AMD EPYC)."]}}